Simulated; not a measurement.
{"formula": "CaMoF6", "space_group": "C2/m", "property": "refractive index and optical absorption", "method": {"name": "r²SCAN+U by independent particles, moved to HSE06's gap, without excitons, local fields, phonons or spin–orbit coupling", "program": "dft", "known_error": "We have no test on magnets, and in our tests on 54 other crystals with direct gaps over 1.2 eV, it missed the refractive index measured below the gap by 3% on average."}, "notes": ["In a magnet one shift for all transitions is crude, and those within an ion's own shell, which colour many such crystals, are missing.", "The onsets share the error of HSE06's gap. In our one test on a magnet of a 4d or 5d metal HSE06's gap was about 2 eV wider than the measured one, and in 44 magnetic insulators of 3d metals it missed by 0.7 eV on average.", "The remaining notes are on the crystal's structure and ground state.", "The gap in r²SCAN+U may be too narrow, but a U on Mo or W can also open a gap in a crystal that is really a metal.", "r²SCAN+U can choose the wrong magnetic order, or give one to a crystal that really has none."], "caution": "The crystal's structure or ground state is in some doubt; see the notes after the results.", "structure": {"cell": {"a": 10.122, "b": 5.947, "c": 5.811, "beta": 125.65}, "sites": [["Ca", "2a", 0, 0, 0], ["Mo", "2d", 0, 0.5, 0.5], ["F", "4i", 0.2636, 0, 0.3454], ["F", "8j", 0.0411, 0.2689, 0.7709]], "relaxed_in": "r²SCAN+U (U = 2.7 eV on Mo)", "starting_structure": "a calculated one from the Alexandria database"}, "values": {"refractive_index_at_long_wavelengths": 1.47, "electronic_permittivity": 2.16, "refractive_index_at_589_nm": 1.48, "refractive_index_at_589_nm_by_polarisation": {"at 19° from a": 1.46, "along b": 1.49, "at 16° from c": 1.5}, "birefringence_at_long_wavelengths": 0.028, "birefringence_at_589_nm": 0.033, "abbe_number": null, "onset_of_direct_absorption_at_1_per_μm_eV": 4.6, "onset_above_band_gap_eV": 2.33, "onset_of_direct_absorption_at_10_per_μm_eV": 6.03, "direct_absorption_at_589_nm_per_μm": 0, "efficiency_of_an_ideal_solar_cell_0.5_μm_thick_by_direct_absorption_percent": 0.3}, "ground_state": {"method": "r²SCAN+U", "program": "dft", "energy_above_hull_meV_per_atom": 0, "magnetic_order": "antiferromagnetic", "kind_of_order_is_decided_in_this_method": false}, "notes_on_the_results": {"notes": ["Every transition is moved up by 0.32 eV, which makes the least direct gap 2.29 eV, as in HSE06. That is also its band gap, to within 0.02 eV.", "The transition across r²SCAN+U's least direct gap is forbidden or nearly so: its Kane energy 2|p|²/m is under 0.01 eV. No transition at that point up to 3.0 eV higher has a mean Kane energy of 1 eV.", "Direct absorption that is under 1 per μm, but can still matter in a thick piece, begins at the least direct gap of 2.29 eV.", "The polarisations' onsets lie close together: their spread, from where one reaches 1 per μm to where all do, is 0.01 eV.", "Up to 9 eV, the mean ε₂, smoothed by 0.1 eV, has peaks of 1.3 at 6.2 eV, 1.8 at 7.7 eV and 1.1 at 8.3 eV.", "The mean index rises by 0.0083 from 656 to 486 nm, for an Abbe number of 58.4, which doesn't count, since the crystal absorbs at or near those wavelengths.", "Sunlight (AM1.5G) offers 9.3 mA/cm² above the band gap of 2.28 eV, of which a film 500 nm thick on a mirror, with no reflection at its front, absorbs 0.2. With only the radiative loss of a perfect absorber with that gap, a film's efficiency would be 0.3%.", "The remaining notes are on the crystal's structure and ground state.", "The crystal's relaxation moved far from the starting structure.", "The magnetic order is undecided, since the lowest states are too close to rank with confidence.", "The gap depends on the order: in r²SCAN+U and on the same k-points, another state, with a net moment of 2.0 μB per formula unit, has a gap that is 0.10 eV narrower."]}, "run_times": {"this_property": ["HSE06 single point with band energies, 2 runs (16 atoms, 24 k-points, bands at 5 k-points, spin-polarised): 32 to 39 s each on 16 vCPUs (AMD EPYC).", "PBEsol+U single point, 2 runs (16 atoms, 8 k-points, spin-polarised): 6 to 8 s each on 4 vCPUs (AMD EPYC).", "PBEsol+U search for the lowest filling of the orbitals (16 atoms, 8 k-points, spin-polarised, light settings): 22 s on 4 vCPUs (AMD EPYC).", "r²SCAN+U single point with independent-particle optics (16 atoms, 150 k-points, 75-point k-mesh for the optics, 143 bands, k·p interpolation between the k-points, spin-polarised): 41 s on 16 vCPUs (AMD EPYC).", "r²SCAN+U single point with independent-particle optics (16 atoms, 150 k-points, 1 k-point for the optics, 45 empty bands, spin-polarised): 36 s on 16 vCPUs (AMD EPYC).", "Together these used 42 vCPU-minutes."]}}